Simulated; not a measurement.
{"material": "PbHf₀.₅Ti₀.₅O₃/AgSbO₃ on SrTiO₃(001)", "family": "junctions of perovskite oxides", "design": {"substrate": "SrTiO3", "face": "001", "first": "PbHf0.5Ti0.5O3", "second": "AgSbO3"}, "junction": "PbHf₀.₅Ti₀.₅O₃/AgSbO₃ on SrTiO₃(001)", "structure": "perovskite", "substrate": "SrTiO₃", "face": "(001)", "method": {"program": "dft", "version": "0.2.0 for most permittivities and relaxations of superlattices", "settings": "PAW at 520 eV. Each layer is relaxed in r²SCAN as a strained bulk crystal. Its band edges are those of a dielectric-dependent hybrid, which is PBE0 with its share of exact exchange set once to the inverse of the layer's electronic permittivity in r²SCAN. r²SCAN adds the shifts from a finer k-mesh and from spin–orbit coupling. The potentials at the atoms of an r²SCAN superlattice line up the two layers, whose middles are held while the interfaces relax, and the barriers are the mean of its two interfaces'."}, "check_against_measurements": {"summary": "The barrier for holes was compared with five measured junctions (Schafranek et al., 2011; Treske et al., 2015; Baniecki et al., 2017; Kim et al., 2019; Hoffmann et al., 2026), which are too few for a verdict. Two of the five are photoemission values that their authors think 0.3 and 0.4 eV too small, and two more junctions were left out since laboratories disagree. Its mean error was 0.58 eV in a value, more than the measured values' mean size of 0.34 eV, and 0.43 eV in a change between two junctions, which beats predicting no change (0.73 eV) only through one of the five. Two barriers calculated as 1.1 eV were measured as 0.16 and 0.30 eV, and one calculated as −0.54 eV as 0.15 eV. HSE06, which hadn't been chosen beforehand, did better on the same five, with 0.37 eV in a value and 0.16 eV in a change. The barrier for electrons did worse than predicting no change, with a mean error of 1.2 eV on six junctions, whose values were derived from valence offsets and gaps, or from tunnelling fits that their authors call underestimates (Kim et al., 2017 and 2019; Cho et al., 2021). Alloys and the gaps are unchecked.", "properties": {"barrier for holes": {"bar": "missed, with too few cases, an error in a change of 0.43 eV, against a bar of 0.35 and 0.73 for predicting no change, and an error in a value of 0.58 eV, against a bar of 0.17", "least_change_taken_as_resolved": "0.75 eV"}}, "failed": {"barrier for electrons": "an error in a change of 0.83 eV, against a bar of 0.13 and 0.27 for predicting no change"}}, "warnings": "An alloy is one small ordered cell, the interfaces are undoped, and the atoms don't vibrate. Whether a layer could be grown, or would relax its strain, separate or take another structure, is untested. Each bulk layer keeps a centre of inversion, so a ferroelectric is calculated unpolarised. The superlattice's free planes can polarise. In five junctions with a titanate, barring their moves in the plane changed the r²SCAN line-up by up to 0.05 eV. Relaxed in the DFT code's r²SCAN, eleven alloys' lattice constants lay from 0.1% below to 0.8% above the interpolated ones, so an alloy's strains can be out by that much. Two B cations in equal amounts are in rock-salt order, whose gap may be far from a random alloy's. The layers share an AO plane at one interface and a BO₂ plane at the other, and the barriers are the mean of the two. Those planes leave no charge even where the cations' valences differ, so any electron gas is left out.", "definitions": "The barrier for electrons is the second layer's conduction edge less the first's, and that for holes is the first's valence edge less the second's. Of the four methods, the last is the result, and the only one that the check against measurements speaks of. The substrate only sets the lattice in the plane. Strain is positive under tension, against a lattice that in an alloy is interpolated linearly between calculated ones.", "barriers_from_the_first_layer_into_the_second_eV": {"r²SCAN": {"electrons": -2.34, "holes": 0.114}, "HSE06": {"electrons": -2.782, "holes": 0.647}, "dielectric-dependent hybrid": {"electrons": -2.667, "holes": 0.543}, "that hybrid with spin–orbit coupling": {"electrons": -2.535, "holes": 0.471}}, "calculated_alignment": "staggered (type II)", "layers": [{"material": "PbHf₀.₅Ti₀.₅O₃", "is_an_ordered_model_of_an_alloy": true, "strains_along_the_cell_vectors_in_the_plane_percent": [-2.9, -2.9], "principal_strains_in_the_plane_percent": [-2.9, -2.9], "strain_along_the_growth_percent": 2.96, "mean_bonds_A": {"Hf–O": 2.069, "Ti–O": 1.961}, "mean_B_O_B_angles_degrees": {"in the plane": 158.9, "across the plane": 178.0}, "electronic_permittivity_r2scan": 6.66, "share_of_exact_exchange": 0.15, "orbitals_of_the_edges_r2scan": {"valence": {"O 2p": 0.739, "Pb 6s": 0.255}, "conduction": {"O 2p": 0.021, "Hf 5d": 0.175, "Ti 3d": 0.781, "Pb 6p": 0.023}}, "gap_eV": {"r²SCAN": 2.415, "HSE06": 3.181, "dielectric-dependent hybrid": 3.18, "that hybrid with spin–orbit coupling": 3.064}, "structure_before_relaxing_A": {"symbols": ["O", "O", "O", "O", "O", "O", "O", "O", "O", "O", "O", "O", "Hf", "Ti", "Ti", "Hf", "Pb", "Pb", "Pb", "Pb"], "cell": [[5.524, 0.0, 0.0], [0.0, 5.524, 0.0], [0.0, 0.0, 8.189349]], "positions": [[1.2429, 1.5191, -0.20472], [4.0049, 1.2429, 0.20472], [1.5191, 4.2811, -0.20472], [4.2811, 4.0049, 0.20472], [0.276219, 0.0, 2.047337], [2.485781, 2.762, 2.047337], [1.5191, 1.2429, 4.299395], [4.2811, 1.5191, 3.889955], [1.2429, 4.0049, 4.299395], [4.0049, 4.2811, 3.889955], [-0.276219, 0.0, 6.142012], [3.038219, 2.762, 6.142012], [0.0, 0.0, 0.0], [2.762, 2.762, 0.0], [0.0, 0.0, 4.094675], [2.762, 2.762, 4.094675], [2.762, 0.0, 2.047337], [0.0, 2.762, 2.047337], [2.762, 0.0, 6.142012], [0.0, 2.762, 6.142012]]}, "structure_after_relaxing_A": {"symbols": ["O", "O", "O", "O", "O", "O", "O", "O", "O", "O", "O", "O", "Hf", "Ti", "Ti", "Hf", "Pb", "Pb", "Pb", "Pb"], "cell": [[5.524, 0.0, 0.0], [0.0, 5.524, 0.0], [0.006979, -0.01262, 8.284494]], "positions": [[1.17439, 1.667863, 8.269839], [3.843484, 1.167392, 0.021869], [1.687495, 4.343988, 8.262625], [4.356589, 3.843517, 0.014655], [0.036178, -0.013268, 2.112783], [2.729311, 2.768958, 2.029464], [1.598079, 1.075207, 4.156902], [4.446006, 1.588298, 4.120378], [1.084974, 3.923082, 4.164116], [3.9329, 4.436173, 4.127592], [5.494801, 0.000648, 6.171711], [2.801668, 2.742422, 6.25503], [-0.0, 0.0, -0.0], [2.762, 2.762, 0.0], [0.00349, -0.00631, 4.142247], [2.76549, 2.75569, 4.142247], [2.75272, -0.00835, 2.071762], [0.012769, 2.76404, 2.070486], [2.778259, -0.00427, 6.212733], [-0.00579, 2.74734, 6.214009]]}}, {"material": "AgSbO₃", "is_an_ordered_model_of_an_alloy": false, "strains_along_the_cell_vectors_in_the_plane_percent": [0.05, 0.05], "principal_strains_in_the_plane_percent": [0.05, 0.05], "strain_along_the_growth_percent": -0.03, "mean_bonds_A": {"Sb–O": 1.999}, "mean_B_O_B_angles_degrees": {"in the plane": 155.3, "across the plane": 155.1}, "electronic_permittivity_r2scan": 6.03, "share_of_exact_exchange": 0.166, "orbitals_of_the_edges_r2scan": {"valence": {"O 2s": 0.007, "O 2p": 0.339, "Sb 5p": 0.006, "Ag 4d": 0.645}, "conduction": {"O 2s": 0.174, "O 2p": 0.365, "Sb 5s": 0.211, "Ag 5s": 0.159, "Ag 4d": 0.089}}, "gap_eV": {"r²SCAN": 0.189, "HSE06": 1.047, "dielectric-dependent hybrid": 1.056, "that hybrid with spin–orbit coupling": 0.999}, "structure_before_relaxing_A": {"symbols": ["O", "O", "O", "O", "O", "O", "O", "O", "O", "O", "O", "O", "Sb", "Sb", "Sb", "Sb", "Ag", "Ag", "Ag", "Ag"], "cell": [[5.524, 0.0, 0.0], [0.0, 5.524, 0.0], [0.0, 0.0, 7.805455]], "positions": [[1.2429, 1.5191, -0.195133], [4.0049, 1.2429, 0.195133], [1.5191, 4.2811, -0.195133], [4.2811, 4.0049, 0.195133], [0.276204, 0.0, 1.951364], [2.485796, 2.762, 1.951364], [1.5191, 1.2429, 4.097861], [4.2811, 1.5191, 3.707595], [1.2429, 4.0049, 4.097861], [4.0049, 4.2811, 3.707595], [-0.276204, 0.0, 5.854092], [3.038204, 2.762, 5.854092], [0.0, 0.0, 0.0], [2.762, 2.762, 0.0], [0.0, 0.0, 3.902728], [2.762, 2.762, 3.902728], [2.762, 0.0, 1.951364], [0.0, 2.762, 1.951364], [2.762, 0.0, 5.854092], [0.0, 2.762, 5.854092]]}, "structure_after_relaxing_A": {"symbols": ["O", "O", "O", "O", "O", "O", "O", "O", "O", "O", "O", "O", "Sb", "Sb", "Sb", "Sb", "Ag", "Ag", "Ag", "Ag"], "cell": [[5.524, 0.0, 0.0], [0.0, 5.524, 0.0], [0.0, 0.032495, 7.805707]], "positions": [[1.16808, 1.625735, 7.500902], [3.93008, 1.16876, 0.304805], [1.59392, 4.387735, 7.500902], [4.35592, 3.93076, 0.304805], [0.431335, 0.008124, 1.951427], [2.330665, 2.770124, 1.951427], [1.59392, 1.185007, 4.207658], [4.35592, 1.609488, 3.598049], [1.16808, 3.947007, 4.207658], [3.93008, 4.371488, 3.598049], [5.092665, 0.024371, 5.85428], [3.193335, 2.786371, 5.85428], [0.0, 0.0, -0.0], [2.762, 2.762, 0.0], [0.0, 0.016247, 3.902853], [2.762, 2.778247, 3.902853], [2.759976, 0.008124, 1.951427], [0.002024, 2.770124, 1.951427], [2.764024, 0.024371, 5.85428], [-0.002024, 2.786371, 5.85428]]}}], "superlattice": {"thicknesses_A": {"AgSbO₃": 21.5, "PbHf₀.₅Ti₀.₅O₃": 26.9}, "atoms_held": [1, 3, 6, 8, 11, 14, 17, 20, 23, 26, 29, 31, 34, 36, 39, 42, 45, 48, 51, 53, 56, 59, 63, 66, 70, 73, 76, 79, 82, 85, 89, 92, 95, 98, 102, 105, 108, 111, 115, 118], "structure_before_relaxing_A": {"symbols": ["O", "O", "O", "O", "O", "O", "O", "O", "O", "O", "O", "O", "O", "O", "O", "O", "O", "O", "O", "O", "O", "O", "O", "O", "O", "O", "O", "O", "O", "O", "O", "O", "O", "Sb", "Sb", "Sb", "Sb", "Sb", "Sb", "Sb", "Sb", "Sb", "Sb", "Sb", "Ag", "Ag", "Ag", "Ag", "Ag", "Ag", "Ag", "Ag", "Ag", "Ag", "Ag", "O", "O", "O", "O", "O", "O", "O", "O", "O", "O", "O", "O", "O", "O", "O", "O", "O", "O", "O", "O", "O", "O", "O", "O", "O", "O", "O", "O", "O", "O", "O", "O", "O", "O", "O", "O", "O", "O", "O", "Hf", "Hf", "Hf", "Ti", "Ti", "Ti", "Ti", "Ti", "Ti", "Ti", "Hf", "Hf", "Hf", "Pb", "Pb", "Pb", "Pb", "Pb", "Pb", "Pb", "Pb", "Pb", "Pb", "Pb", "Pb", "Pb"], "cell": [[5.524, 0.0, 0.0], [0.0, 5.524, 0.0], [0.022682, 0.048346, 48.3903]], "positions": [[1.190762, 1.641586, 48.085495], [1.16808, 1.625735, 7.500902], [1.16808, 1.65823, 15.306609], [3.93008, 1.201255, 8.110512], [3.93008, 1.23375, 15.916219], [1.616602, 4.403586, 48.085495], [1.59392, 4.387735, 7.500902], [1.59392, 4.42023, 15.306609], [4.35592, 3.963255, 8.110512], [4.35592, 3.99575, 15.916219], [0.431335, 0.008124, 1.951427], [0.431335, 0.040619, 9.757134], [0.431335, 0.073114, 17.562841], [2.330665, 2.770124, 1.951427], [2.330665, 2.802619, 9.757134], [2.330665, 2.835114, 17.562841], [1.59392, 1.185007, 4.207658], [1.59392, 1.217502, 12.013365], [1.59392, 1.249997, 19.819072], [4.35592, 1.609488, 3.598049], [4.35592, 1.641983, 11.403756], [4.35592, 1.674478, 19.209463], [1.16808, 3.947007, 4.207658], [1.16808, 3.979502, 12.013365], [1.16808, 4.011997, 19.819072], [3.93008, 4.371488, 3.598049], [3.93008, 4.403983, 11.403756], [3.93008, 4.436478, 19.209463], [5.092665, 0.024371, 5.85428], [5.092665, 0.056866, 13.659987], [3.193335, 2.786371, 5.85428], [3.193335, 2.818866, 13.659987], [3.193335, 2.851361, 21.465694], [0.0, 0.0, 0.0], [5.524, 0.032495, 7.805707], [5.524, 0.06499, 15.611414], [2.762, 2.794495, 7.805707], [2.762, 2.82699, 15.611414], [5.524, 0.016247, 3.902853], [5.524, 0.048742, 11.70856], [5.524, 0.081237, 19.514267], [2.762, 2.778247, 3.902853], [2.762, 2.810742, 11.70856], [2.762, 2.843237, 19.514267], [2.759976, 0.008124, 1.951427], [2.759976, 0.040619, 9.757134], [2.759976, 0.073114, 17.562841], [0.002024, 2.770124, 1.951427], [5.526024, 2.802619, 9.757134], [5.526024, 2.835114, 17.562841], [2.764024, 0.024371, 5.85428], [2.764024, 0.056866, 13.659987], [5.521976, 2.786371, 5.85428], [5.521976, 2.818866, 13.659987], [5.521976, 2.851361, 21.465694], [1.169156, 1.766689, 23.522163], [1.176135, 1.754069, 31.806657], [1.183114, 1.741449, 40.091151], [3.845229, 1.253598, 23.558687], [3.852208, 1.240978, 31.843181], [3.859187, 1.228358, 40.127675], [3.843484, 1.167392, 0.021869], [1.682261, 4.442814, 23.514949], [1.68924, 4.430194, 31.799443], [1.696219, 4.417574, 40.083937], [4.358334, 3.929723, 23.551473], [4.365313, 3.917103, 31.835967], [4.372292, 3.904483, 40.120461], [4.356589, 3.843517, 0.014655], [0.037923, 0.072938, 25.649601], [0.044902, 0.060318, 33.934095], [0.051881, 0.047698, 42.218589], [2.731056, 2.855164, 25.566282], [2.738035, 2.842544, 33.850776], [2.745014, 2.829924, 42.13527], [1.599824, 1.161413, 27.69372], [1.606803, 1.148793, 35.978214], [1.613782, 1.136173, 44.262708], [4.447751, 1.674504, 27.657196], [4.45473, 1.661884, 35.94169], [4.461709, 1.649264, 44.226184], [1.086719, 4.009288, 27.700934], [1.093698, 3.996668, 35.985428], [1.100677, 3.984048, 44.269922], [3.934645, 4.522379, 27.66441], [3.941624, 4.509759, 35.948904], [3.948603, 4.497139, 44.233398], [5.489567, 0.099474, 21.424035], [5.496546, 0.086854, 29.708529], [5.503525, 0.074234, 37.993023], [5.510504, 0.061614, 46.277517], [2.803413, 2.828628, 29.791848], [2.810392, 2.816008, 38.076342], [2.817371, 2.803388, 46.360836], [5.525745, 0.086206, 23.536818], [5.532724, 0.073586, 31.821312], [5.539703, 0.060966, 40.105806], [2.763745, 2.848206, 23.536818], [2.770724, 2.835586, 31.821312], [2.777703, 2.822966, 40.105806], [2.762, 2.762, -0.0], [5.529235, 0.079896, 27.679065], [5.536214, 0.067276, 35.963559], [5.543193, 0.054656, 44.248053], [2.767235, 2.841896, 27.679065], [2.774214, 2.829276, 35.963559], [2.781193, 2.816656, 44.248053], [2.754465, 0.077856, 25.60858], [2.761444, 0.065236, 33.893074], [2.768423, 0.052616, 42.177568], [0.014514, 2.850246, 25.607304], [0.021493, 2.837626, 33.891798], [0.028472, 2.825006, 42.176292], [2.773025, 0.094556, 21.465057], [2.780004, 0.081936, 29.749551], [2.786983, 0.069316, 38.034045], [2.793962, 0.056696, 46.318539], [5.519955, 2.833546, 29.750827], [5.526934, 2.820926, 38.035321], [5.533913, 2.808306, 46.319815]]}, "structure_after_relaxing_A": {"symbols": ["O", "O", "O", "O", "O", "O", "O", "O", "O", "O", "O", "O", "O", "O", "O", "O", "O", "O", "O", "O", "O", "O", "O", "O", "O", "O", "O", "O", "O", "O", "O", "O", "O", "Sb", "Sb", "Sb", "Sb", "Sb", "Sb", "Sb", "Sb", "Sb", "Sb", "Sb", "Ag", "Ag", "Ag", "Ag", "Ag", "Ag", "Ag", "Ag", "Ag", "Ag", "Ag", "O", "O", "O", "O", "O", "O", "O", "O", "O", "O", "O", "O", "O", "O", "O", "O", "O", "O", "O", "O", "O", "O", "O", "O", "O", "O", "O", "O", "O", "O", "O", "O", "O", "O", "O", "O", "O", "O", "O", "Hf", "Hf", "Hf", "Ti", "Ti", "Ti", "Ti", "Ti", "Ti", "Ti", "Hf", "Hf", "Hf", "Pb", "Pb", "Pb", "Pb", "Pb", "Pb", "Pb", "Pb", "Pb", "Pb", "Pb", "Pb", "Pb"], "cell": [[5.524, 0.0, 0.0], [0.0, 5.524, 0.0], [0.022682, 0.048346, 48.3903]], "positions": [[1.296051, 1.514808, 48.14437], [1.16808, 1.625735, 7.500902], [1.15467, 1.671187, 15.337624], [3.93008, 1.201255, 8.110512], [3.917951, 1.227006, 15.920811], [1.537221, 4.266059, 48.148987], [1.59392, 4.387735, 7.500902], [1.597483, 4.428819, 15.298469], [4.35592, 3.963255, 8.110512], [4.367118, 3.984297, 15.896226], [0.38972, -0.044138, 1.948002], [0.431335, 0.040619, 9.757134], [0.396406, 0.023817, 17.552983], [2.441751, 2.741076, 1.944579], [2.330665, 2.802619, 9.757134], [2.359606, 2.905909, 17.56679], [1.616223, 1.159371, 4.172175], [1.59392, 1.217502, 12.013365], [1.624348, 1.228158, 19.685627], [4.39164, 1.635876, 3.591726], [4.35592, 1.641983, 11.403756], [4.376648, 1.708669, 19.232021], [1.143194, 3.920588, 4.174686], [1.16808, 3.979502, 12.013365], [1.14149, 4.004187, 19.840827], [3.899451, 4.401263, 3.59641], [3.93008, 4.403983, 11.403756], [3.870331, 4.50949, 19.333521], [5.099344, 0.023946, 5.852317], [5.092665, 0.056866, 13.659987], [3.186326, 2.783304, 5.849725], [3.193335, 2.818866, 13.659987], [3.040262, 2.825625, 21.473098], [0.008551, -0.027216, -0.004902], [5.524, 0.032495, 7.805707], [5.519022, 0.063708, 15.60384], [2.762, 2.794495, 7.805707], [2.762234, 2.83255, 15.611761], [5.522056, 0.012911, 3.897419], [5.524, 0.048742, 11.70856], [5.526146, 0.09216, 19.494096], [2.763812, 2.777045, 3.894706], [2.762, 2.810742, 11.70856], [2.760061, 2.853078, 19.525827], [2.783936, 0.029542, 1.8701], [2.759976, 0.040619, 9.757134], [2.755901, 0.075466, 17.553409], [0.007989, 2.769632, 1.869238], [5.526024, 2.802619, 9.757134], [5.532945, 2.842618, 17.567221], [2.761312, 0.017108, 5.845268], [2.764024, 0.056866, 13.659987], [5.523855, 2.777631, 5.845692], [5.521976, 2.818866, 13.659987], [5.521437, 2.864759, 21.64734], [1.200504, 1.750734, 23.442792], [1.176135, 1.754069, 31.806657], [1.177686, 1.743636, 40.087288], [3.840768, 1.260532, 23.679183], [3.852208, 1.240978, 31.843181], [3.864623, 1.235014, 40.150329], [3.987146, 1.186084, 0.091905], [1.647965, 4.420816, 23.544097], [1.68924, 4.430194, 31.799443], [1.694145, 4.422799, 40.083622], [4.296671, 3.991711, 23.665698], [4.365313, 3.917103, 31.835967], [4.365432, 3.914531, 40.148609], [4.303906, 3.935178, 0.093511], [0.101624, 0.118249, 25.656305], [0.044902, 0.060318, 33.934095], [0.098342, 0.047074, 42.234584], [2.657062, 2.824726, 25.574592], [2.738035, 2.842544, 33.850776], [2.696777, 2.825558, 42.145841], [1.601722, 1.161484, 27.748572], [1.606803, 1.148793, 35.978214], [1.587643, 1.145078, 44.321561], [4.445689, 1.664426, 27.650595], [4.45473, 1.661884, 35.94169], [4.448091, 1.622187, 44.194938], [1.095517, 4.008511, 27.705976], [1.093698, 3.996668, 35.985428], [1.109357, 3.995304, 44.317531], [3.955336, 4.503261, 27.646565], [3.941624, 4.509759, 35.948904], [3.96364, 4.479737, 44.185515], [5.303343, 0.165212, 21.448016], [5.481163, 0.072053, 29.713358], [5.503525, 0.074234, 37.993023], [5.364794, -0.000864, 46.373914], [2.814931, 2.837205, 29.795761], [2.810392, 2.816008, 38.076342], [2.943445, 2.768295, 46.371371], [5.525698, 0.09741, 23.550639], [5.532724, 0.073586, 31.821312], [5.540221, 0.060082, 40.092148], [2.777688, 2.839317, 23.58329], [2.770724, 2.835586, 31.821312], [2.772329, 2.82168, 40.134638], [2.73517, 2.755479, 0.077085], [5.540253, 0.082747, 27.680044], [5.536214, 0.067276, 35.963559], [5.537912, 0.050515, 44.196593], [2.771147, 2.836616, 27.690773], [2.774214, 2.829276, 35.963559], [2.783317, 2.816829, 44.300486], [2.752736, 0.061553, 25.622669], [2.761444, 0.065236, 33.893074], [2.76456, 0.051549, 42.194264], [0.038781, 2.842435, 25.599772], [0.021493, 2.837626, 33.891798], [0.040272, 2.823042, 42.195656], [2.779229, 0.082849, 21.643852], [2.792677, 0.073159, 29.754565], [2.786983, 0.069316, 38.034045], [2.805584, 0.099954, 46.359905], [5.52397, 2.839759, 29.74522], [5.526934, 2.820926, 38.035321], [5.513973, 2.832392, 46.353561]]}}, "run_times": ["r²SCAN relaxation of a strained layer in the DFT code, 4 runs (20 atoms): 33 to 73 s each on 16 vCPUs (AMD EPYC, Intel Xeon).", "r²SCAN bands and permittivity of a strained layer in the DFT code, 2 runs (20 atoms): 142 to 169 s each on 16 vCPUs (AMD EPYC).", "r²SCAN, HSE06, dielectric-dependent hybrid and spin–orbit levels of a strained layer in the DFT code, 2 runs (20 atoms): 154 to 164 s each on 16 vCPUs (AMD EPYC, Intel Xeon).", "r²SCAN relaxation of the superlattice (120 atoms): 318 s on 16 vCPUs (Intel Xeon)."]}